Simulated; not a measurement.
{"film": "amorphous In–Ga–Zn oxide (In:Ga:Zn = 3:1:1)", "defect": "one added H", "method": "Plane-wave PAW DFT in VASP 6.6.1, with the potentials In_d, Ga_d_GW, Zn, O and H, at 450 eV, in a periodic amorphous cell of about 72 metal atoms, made self-consistent at the one k-point (¼, ¼, ¼). Each run begins with a rough one in PBEsol, which in a charged cell gives a BRMIX warning, as it starts from neutral atoms. Every run is a single point at a structure that r²SCAN relaxed in our DFT code, in a cell that a learned potential had quenched. A defect's structure is a minimum from a search about one site. It needn't be the lowest there, nor its charge the stable one. The cell has one defect for about 100 O, and a uniform background cancels any charge. Its O are matched to the perfect film's by the least movement, which also names any vacant site, and a distance from the defect is from the nearest of that site and its H. r²SCAN and LAK are meta-GGAs, and HSE06 is a screened hybrid. A shift is a core electron's binding energy, as XPS sees it, less its element's mean in the perfect cell. An initial-state shift has no hole, and is that of the depth of r²SCAN's 1s level, for the metals too. A shift with the hole comes from the cost in total energy of taking an electron from one atom's O 1s, In 3d, Ga 2p or Zn 2p shell and out of the cell, while the valence electrons relax, without spin, and the atoms and the other core electrons are held. That cost less the 1s level's depth is set against its mean over eight O, or two atoms of that metal, drawn at random from the perfect cell, and the difference is added to the initial-state shift. A defect's cell is aligned with the perfect one on the levels of the half of the atoms that lie furthest from the defect. The atoms described are any hydroxyl's O, the nearest metal to any H on metal and, where electrons are trapped, the nearby metal or pair of metals whose spheres gain most s electrons in r²SCAN. Beside an H, those must also match the metals that hold the electrons in our DFT code. If that leaves no O or no metal, the most changed one is added, which is that within 4 Å whose 1s level the defect moves most, up or down. In, Ga and Zn count as bonded to O within 2.65, 2.35 and 2.5 Å, and to H within 2.45, 2.2 and 2.25, and H to O within 1.3.", "film's_making": "The film is modelled by 8 cubic, periodic and stoichiometric cells of 168 atoms, with no surface and no hydrogen of their own. A learned potential cooled each from a melt, at 10 K/ps from 1,900 to 700 K, at no pressure. r²SCAN relaxed the cells to zero pressure, though a cube keeps a shear stress of about 1 GPa, and aged them: it put a vacancy (neutral, and +2) or a proton at each O, or a hydride beside each metal atom, relaxed, undid that and relaxed again, and kept any form that was over 0.04 eV lower with no O–O or metal–metal bond. A wider search can still find lower ones. A sputtered or ALD film isn't made so, and its structure may differ.", "known_errors": "An initial-state shift can have the wrong sign beside a defect: in our first 450 or so defects, r²SCAN's hole added 0.4 to 1.0 eV at a hydroxyl, and took 0.3 to 1.0 eV from a metal with trapped electrons, 0.2 ± 0.1 from a hydride's metal and 0.1 ± 0.2 from an O beside a vacancy. Beside a charged defect that was alone, with no free carriers, the shifts would be roughly 0.2 eV higher for each positive charge and lower for each negative one, which can be 100% of them, and that isn't added. The few drawn atoms leave the zero of the shifts with a hole unsure by about 0.04 eV, or 8% of a shift of 0.5 eV. In five defects' cells, a cutoff of 600 eV or four k-points moved r²SCAN's shifts by at most 0.01 eV, or 2% of their mean size. Between gases, such shifts were within about 5% of those of PySCF with all electrons, though each metal had only two or three gases. No larger cell was tried, and no second code has repeated a film.", "lab_check": "Against hydroxyls' measured O 1s shifts in eight crystalline hydroxides and oxyhydroxides, r²SCAN's were 14% (0.16 eV) off on average, mostly too small, which passes our bar of 25%. LAK's and HSE06's were 12% off. In amorphous InGaZnO₄, ZnGa₂O₄ and ZnAl₂O₄, seven separations of O 1s from a metal's line, less the same in that metal's own oxide, were 92% (0.23 eV) off in r²SCAN, which misses that bar, though the sources themselves scatter by 0.1 to 0.3 eV. The shifts of metal–metal bonds in GaSe and InSe had the right sign and were 33% too small, but are too few for a test. No shift at a vacancy or a hydride was checked.", "series": "XPS shifts: added H atoms in amorphous In–Ga–Zn oxide (In:Ga:Zn = 3:1:1)", "cell": {"name": "cell 1, site 124", "atoms_with_no_defect": "In42 Ga14 Zn14 O98", "side_Å": 13.01, "film's_density_g/cm³": 6.27}, "charge": "−1", "hydrogen_is": "H on metal", "atoms_within_4_Å_of_the_defect_or_described_below,_by_their_numbers_in_this_cell,_xyz_in_Å": "H 168: 0.00 0.00 0.00; In 21: -1.57 -0.99 0.07; In 25: 1.38 -1.59 -0.21; O 124: 0.05 -2.01 1.43; O 159: -1.95 0.27 -1.73; O 121: 1.37 -0.57 -2.22; O 163: 2.76 0.09 -0.04; In 35: -0.29 0.78 -2.80; O 147: -1.21 -2.50 -1.48; In 24: 2.43 1.28 1.71; O 96: 1.16 2.27 -2.18; O 142: -1.32 0.74 3.06; O 113: -3.36 0.09 0.71; O 105: 1.65 -0.01 3.07; O 111: 1.57 2.99 1.10; In 32: 2.91 0.93 -2.10; Zn 63: 1.28 3.56 -0.71; In 7: 1.48 -2.05 2.98; In 36: -3.55 1.38 -0.95; O 106: 1.67 -3.20 -1.53; O 76: -2.69 -2.76 0.80; O 78: 2.91 -2.37 1.27", "about_this_form": ["This form came from a search for H on metal, which usually isn't the lowest at this charge: in r²SCAN a hydroxyl beside a metal–metal bond is often lower.", "The film doesn't go back once this defect is undone, so its changes include a lasting rearrangement."], "atoms": [{"line": "O 1s of atom 124", "is": "the most changed O within 4 Å", "neighbours_(and_how_many_O_each_metal_has)": "Zn at 1.99 Å (4 O), In at 2.12 Å (6 O), In at 2.16 Å (5 O), In at 2.34 Å (5 O)", "from_the_defect_Å": 2.47, "in_the_perfect_film": "In at 2.06 Å (5 O), In at 2.06 Å (5 O), In at 2.17 Å (6 O)", "moved_from_there_Å": 0.68, "initial-state_shift_in_r²SCAN_eV": -0.33, "of_which_the_change_from_the_perfect_film_eV": -0.36, "shift_with_the_hole_eV": {"r²SCAN": -0.52, "LAK": -0.55, "HSE06": -0.54}}, {"line": "In 3d of atom 21", "is": "the nearest metal to an H on metal", "neighbours": "O at 2.18, 2.19, 2.21, 2.23 and 2.34 Å; H at 1.86 Å; nearest metal Zn at 3.02 Å", "from_the_defect_Å": 1.86, "in_the_perfect_film": "O at 2.06, 2.14, 2.15, 2.15 and 2.19 Å; nearest metal Zn at 2.98 Å", "moved_from_there_Å": 0.23, "initial-state_shift_in_r²SCAN_eV": 0.22, "of_which_the_change_from_the_perfect_film_eV": 0.13, "shift_with_the_hole_eV": {"r²SCAN": -0.04, "LAK": -0.04, "HSE06": -0.05}}], "other_atoms_within_4_Å": {"columns": "the atom (and its neighbours), its distance from the defect in Å, its initial-state shift in r²SCAN, and the change in that from the perfect film, in eV", "rows": ["In 25 (5 O and 1 H, was 5 O) 2.12 0.30 0.19", "O 159 (In3) 2.62 -0.47 -0.35", "O 121 (In4) 2.67 -0.18 -0.19", "O 163 (In4) 2.76 0.20 -0.04", "In 35 (5 O) 2.92 0.21 -0.04", "O 147 (InGaZn2) 3.15 -0.42 -0.20", "In 24 (5 O) 3.24 0.10 -0.07", "O 96 (In3Zn) 3.36 0.23 0.02", "O 142 (In2Zn) 3.42 -0.35 -0.05", "O 113 (In4) 3.43 0.33 -0.17", "O 105 (In3) 3.49 -0.35 -0.07", "O 111 (In2Zn) 3.55 -0.16 -0.04", "In 32 (6 O) 3.70 -0.31 -0.05", "Zn 63 (4 O) 3.85 -0.39 -0.12", "In 7 (6 O) 3.91 -0.13 -0.42", "In 36 (5 O) 3.92 0.06 -0.20", "O 106 (In2GaZn) 3.92 -0.15 -0.09", "O 76 (InZn3) 3.93 -0.33 -0.28", "O 78 (In4) 3.96 0.05 -0.14"]}, "initial-state_shifts_in_r²SCAN_of_the_cell's_98_O": {"mean_change_from_the_perfect_film_of_the_13_within_4_Å_eV": -0.15, "greatest_eV": {"here": 0.93, "at_the_same_sites_in_the_perfect_film": 0.86}, "number_over_+0.8_eV": {"here": 2, "at_the_same_sites_in_the_perfect_film": 3}}, "rough_addition_to_the_shifts_beside_the_defect_if_it_were_alone,_with_no_background_or_free_carriers,_as_a_point_charge_in_the_film's_calculated_static_permittivity_eV": -0.18, "mean_seconds_for_one_hole_on_16_vCPUs,_with_the_last_two_starting_from_r²SCAN's_orbitals": {"the start in PBEsol": 205, "r²SCAN": 363, "LAK": 468, "HSE06": 2368}, "run_times": ["r²SCAN ground state, with core levels and field gradients, in VASP, 2 runs (168 to 169 atoms): 529 to 563 s each on 16 vCPUs (Intel Xeon).", "single points with a core hole in r²SCAN, then LAK, then HSE06, in VASP, 2 runs (169 atoms): 2,414 to 4,396 s each on 16 vCPUs (AMD EPYC, Intel Xeon).", "LAK ground state, with core levels and field gradients, in VASP (169 atoms): 833 s on 16 vCPUs (Intel Xeon).", "HSE06 ground state, with core levels and field gradients, in VASP (169 atoms): 3,786 s on 16 vCPUs (AMD EPYC)."]}